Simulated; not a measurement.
{"material": "amorphous SiO₂/largely crystalline HfO₂ with an oxide layer of Th, at 10.9×10¹⁴ cations/cm²", "family": "thinner and thicker dipole layers between amorphous silica and largely crystalline hafnia", "design": {"dopant": "Th", "codopant": null, "share": 50, "cations": 12}, "added_cations_1e14_per_cm2": {"Th": 10.88}, "method": "Learned potentials made this structure. NEP89 quenched the two films, and PET-MAD relaxed them, and then, with every mass set to 25 u, melted the middle of the stack at 5000 K, held it at 3200 K for 4.5 ps, cooled it to 1400 K in 9 ps and then to 100 K, and relaxed it. r²SCAN at 500 eV (PAW, Γ point, dipole correction) then relaxed it for up to 12 steps, towards 0.12 eV/Å. Atoms tagged 0 stayed where the potentials put them, and those tagged 2 moved as one body. The undoped stacks' and crystalline oxides' values were calculated beforehand in the DFT code, with the same PAW files. A threshold shift is the vacuum step of a blank, which is the same stack with a layer of HfO₂, less this stack's. The blank's layer has as many cations as this one. What HSE06 adds to the blank is taken from a blank with eight. No cell was tested for whether bonds still join the silica to the hafnia.", "check_against_measurements": "At this dose the method failed its check. With La, Al and Y, mean shifts from the blank were 0.37 V off, where predicting no shift gives 0.29, though the three came out in the measured order. From the stack with no layer, which wasn't the check's zero, they were 0.20 V off. The measured values were interpolated or scaled from other doses, and the other elements and quantities are unchecked at this one. No measured shift was compared for Th.", "limits": "There is no silicon channel, gate metal or fixed charge, and the layer was put at the interface by hand. The potentials have no explicit long-range electrostatics. PET-MAD's energies favour large dipoles more than r²SCAN's do, so it probably exaggerates differences between layers. The slab's free faces can set its gap. The melt's height is fixed by an assumed volume for each oxide, which the added thickness mostly repeats.", "note": "This is one small glass. Its step scatters from glass to glass by 0.6 to 1.2 V, depending on the layer, so only the mean of many is a prediction. A state's shares are as the DFT code divides it among the atoms, and another division would give other shares.", "zero_of_the_shifts": "The blank only adds HfO₂ to HfO₂, which should shift nothing, yet its vacuum step lies 0.41 ± 0.05 V from that of the stack with no layer, for an unknown cause. So the zero of these shifts is unsure by about that much, and those from the blank were mostly more negative than the measured ones.", "threshold_shift_of_all_cells_V": {"mean": -0.515, "standard_error": 0.069, "cells": 127, "mean_from_the_stack_with_no_layer": -0.105}, "r2SCAN": {"vacuum_step_hafnia_less_silica_eV": -0.301, "slab_gap_eV": 3.992, "highest_filled_state_shares": {"O": 0.96, "Si": 0.0, "Hf": 0.04, "Th": 0.0}, "lowest_empty_state_shares": {"O": 0.51, "Si": 0.06, "Hf": 0.09, "Th": 0.34}, "threshold_shift_V": -1.786, "largest_force_left_eV_per_angstrom": 0.117, "dopants": {"Th": {"effective_coordination_number": 5.74, "oxygen_bond_angstrom": 2.345, "share_of_its_oxygens_on_Si": 0.39, "share_of_its_oxygens_on_Hf": 0.41}}, "Si_O_Si_bridges": 40, "oxygens_on_one_Si": 16, "O_O_bonds": 0}, "structure_from_the_learned_potentials": {"cell_angstrom": [10.5, 10.5, 31.0], "elements": "O O Si O Si O O O O O Si Si O O O O O O O Si O O Si O O O O O Si O O O O Si O Si O Si O O Si O O O Si O O O Si O Si Si Si Si Si O O O O O O O O O Si Si Si Si O Si O Si O O O Hf O O O O O O O Hf Hf O O O O O Hf Hf O O O O O O Hf Hf O O Hf O Hf O O Hf Hf O Hf Hf O O Hf O Hf O O Hf O O O O O O Hf O Hf O O Hf O O O Hf O Hf Hf O O Hf Hf O Th Th O O O O Th Th O O O O O O O O Th O O O O O Th Th O Th Th Th O O O O Th O Th O", "tags": "111011001000011111000100110010101011101010011011010000000011000001111111212212121112222111212211112111111221122112221222212122221122111211222112111111111111111111111111111111111111", "positions_angstrom": [[0.79, 3.734, 11.443], [10.166, 4.172, 9.087], [1.282, 0.641, 9.119], [2.556, 7.418, 8.531], [3.339, 8.576, 15.535], [5.248, 3.075, 13.413], [2.048, 0.667, 7.704], [3.734, 3.728, 5.77], [1.29, 9.591, 9.651], [0.396, 8.59, 7.486], [4.088, 7.032, 8.181], [5.14, 9.681, 6.652], [4.251, 5.845, 7.093], [3.646, 10.084, 15.023], [5.133, 8.377, 12.381], [9.246, 5.26, 11.235], [0.115, 7.201, 9.642], [9.519, 3.843, 13.833], [7.866, 5.01, 7.381], [4.957, 4.532, 6.455], [5.914, 10.472, 7.853], [8.131, 0.07, 9.295], [1.022, 4.642, 8.344], [4.654, 8.32, 7.391], [8.921, 2.518, 10.591], [6.169, 9.053, 9.988], [7.579, 8.41, 7.682], [7.849, 2.363, 8.121], [7.828, 2.882, 16.174], [9.134, 9.117, 5.61], [7.5, 1.954, 14.877], [1.551, 3.405, 7.432], [6.939, 4.479, 9.677], [1.189, 8.236, 8.834], [3.897, 10.148, 10.97], [9.34, 6.858, 10.638], [9.56, 7.792, 11.921], [7.139, 3.821, 8.201], [4.412, 10.33, 18.195], [9.204, 5.132, 5.238], [2.014, 4.776, 11.151], [6.347, 9.361, 5.576], [3.873, 10.435, 5.978], [2.098, 4.962, 9.525], [5.396, 9.588, 11.316], [7.524, 7.031, 5.495], [3.42, 4.098, 11.707], [10.327, 1.272, 8.82], [2.306, 0.413, 6.12], [1.967, 1.307, 10.433], [7.704, 5.474, 5.833], [7.001, 9.549, 8.676], [0.225, 5.644, 5.626], [2.143, 3.384, 5.89], [7.676, 8.526, 6.057], [5.615, 3.677, 7.672], [6.231, 4.824, 5.426], [2.024, 1.841, 5.387], [5.09, 6.567, 9.435], [2.342, 8.612, 16.841], [0.423, 7.21, 5.17], [0.58, 5.734, 7.22], [1.295, 9.807, 5.455], [1.266, 4.502, 5.061], [0.193, 8.676, 5.895], [6.496, 5.989, 10.145], [3.671, 3.108, 13.025], [9.868, 3.857, 10.646], [6.139, 5.773, 11.714], [8.783, 1.55, 9.216], [3.262, 1.55, 12.711], [2.628, 0.407, 11.665], [9.22, 6.923, 24.104], [3.054, 9.429, 20.159], [7.47, 9.676, 25.877], [5.722, 8.387, 25.498], [5.622, 9.535, 20.86], [2.224, 4.403, 23.914], [8.162, 8.347, 20.621], [3.974, 1.993, 25.936], [6.941, 2.444, 17.486], [10.426, 8.849, 18.369], [6.074, 1.264, 19.645], [9.226, 3.144, 25.502], [0.471, 0.559, 24.403], [5.728, 4.395, 23.917], [0.476, 1.993, 25.931], [0.643, 5.845, 15.677], [1.643, 9.902, 12.463], [0.99, 0.684, 18.199], [9.22, 8.388, 25.496], [9.342, 7.288, 21.925], [3.967, 9.677, 25.872], [7.471, 7.235, 25.924], [3.72, 1.229, 22.199], [3.905, 6.264, 22.292], [2.448, 4.531, 20.923], [0.586, 4.51, 18.567], [7.472, 5.804, 24.398], [7.435, 10.24, 20.419], [9.444, 0.392, 20.501], [0.957, 1.284, 15.538], [5.721, 5.617, 21.771], [0.298, 5.806, 22.282], [2.152, 2.604, 21.907], [3.969, 7.237, 25.924], [3.972, 4.432, 25.87], [6.227, 0.383, 17.499], [2.035, 6.52, 21.551], [0.467, 9.678, 25.868], [3.97, 5.806, 24.398], [7.608, 6.92, 19.082], [8.328, 2.874, 20.467], [7.476, 1.991, 25.939], [3.972, 0.559, 24.41], [0.473, 4.434, 25.865], [2.645, 4.036, 18.928], [5.726, 9.646, 23.919], [2.222, 6.926, 24.1], [5.726, 3.141, 25.504], [2.224, 1.673, 24.116], [7.589, 0.727, 22.214], [5.721, 6.92, 24.107], [2.769, 7.672, 14.299], [2.219, 9.649, 23.914], [9.224, 4.398, 23.914], [2.225, 3.145, 25.5], [5.725, 1.67, 24.122], [4.323, 0.426, 20.477], [0.199, 3.264, 21.306], [9.222, 1.674, 24.118], [7.473, 0.556, 24.411], [2.072, 7.052, 19.659], [4.674, 3.685, 18.574], [5.625, 3.836, 21.105], [2.221, 8.389, 25.493], [0.727, 1.021, 22.249], [6.516, 3.276, 19.45], [0.471, 5.808, 24.392], [7.476, 4.432, 25.872], [9.216, 9.649, 23.917], [9.315, 1.796, 21.88], [9.668, 4.384, 19.952], [0.472, 7.238, 25.92], [4.3, 7.77, 18.554], [5.679, 0.792, 14.16], [1.968, 6.185, 11.951], [9.371, 2.681, 16.603], [4.673, 7.928, 16.146], [8.665, 6.968, 17.368], [4.751, 4.412, 16.401], [0.563, 8.156, 13.466], [7.626, 6.049, 22.254], [2.66, 2.079, 19.987], [8.066, 6.577, 14.145], [6.485, 8.51, 18.235], [5.913, 6.072, 17.444], [8.042, 0.095, 18.325], [2.522, 3.194, 17.017], [10.223, 8.98, 15.244], [2.786, 0.948, 16.809], [6.211, 0.224, 12.104], [7.797, 4.837, 19.069], [7.838, 6.932, 9.976], [6.716, 9.929, 15.787], [3.151, 5.698, 17.718], [6.97, 7.407, 15.889], [9.846, 0.121, 16.844], [7.232, 4.346, 15.773], [0.628, 3.64, 15.292], [7.538, 4.647, 13.455], [0.661, 6.885, 17.619], [9.536, 6.381, 20.064], [2.869, 3.806, 14.245], [4.922, 1.705, 16.173], [5.386, 5.789, 14.528], [0.904, 9.87, 20.163], [5.732, 6.612, 20.06], [4.204, 6.483, 12.817], [0.611, 8.225, 21.717]]}, "structure_after_r2SCAN": {"cell_angstrom": [10.5, 10.5, 31.0], "elements": "O O Si O Si O O O O O Si Si O O O O O O O Si O O Si O O O O O Si O O O O Si O Si O Si O O Si O O O Si O O O Si O Si Si Si Si Si O O O O O O O O O Si Si Si Si O Si O Si O O O Hf O O O O O O O Hf Hf O O O O O Hf Hf O O O O O O Hf Hf O O Hf O Hf O O Hf Hf O Hf Hf O O Hf O Hf O O Hf O O O O O O Hf O Hf O O Hf O O O Hf O Hf Hf O O Hf Hf O Th Th O O O O Th Th O O O O O O O O Th O O O O O Th Th O Th Th Th O O O O Th O Th O", "tags": "111011001000011111000100110010101011101010011011010000000011000001111111212212121112222111212211112111111221122112221222212122221122111211222112111111111111111111111111111111111111", "positions_angstrom": [[0.846, 3.777, 11.384], [10.168, 4.156, 9.064], [1.295, 0.635, 9.137], [2.556, 7.418, 8.531], [3.5, 8.813, 15.303], [5.347, 3.247, 13.234], [2.048, 0.667, 7.704], [3.734, 3.728, 5.77], [1.298, 9.582, 9.652], [0.396, 8.59, 7.486], [4.088, 7.032, 8.181], [5.14, 9.681, 6.652], [4.251, 5.845, 7.093], [3.847, 10.308, 14.776], [5.323, 8.494, 12.429], [9.268, 5.286, 11.181], [0.139, 7.157, 9.574], [9.747, 4.121, 13.726], [7.866, 5.01, 7.381], [4.957, 4.532, 6.455], [5.914, 10.472, 7.853], [8.13, 0.074, 9.288], [1.022, 4.642, 8.344], [4.654, 8.32, 7.391], [8.95, 2.53, 10.593], [6.152, 9.04, 9.964], [7.579, 8.41, 7.682], [7.849, 2.363, 8.121], [8.005, 3.158, 16.016], [9.134, 9.117, 5.61], [7.667, 2.323, 14.652], [1.551, 3.405, 7.432], [6.945, 4.488, 9.669], [1.189, 8.236, 8.834], [3.924, 10.163, 11.034], [9.368, 6.889, 10.576], [9.62, 7.85, 11.814], [7.139, 3.821, 8.201], [4.538, 10.608, 17.99], [9.204, 5.132, 5.238], [2.065, 4.827, 11.086], [6.347, 9.361, 5.576], [3.873, 10.435, 5.978], [2.121, 5.006, 9.465], [5.461, 9.665, 11.304], [7.524, 7.031, 5.495], [3.502, 4.153, 11.516], [10.333, 1.257, 8.824], [2.306, 0.413, 6.12], [1.99, 1.302, 10.438], [7.704, 5.474, 5.833], [7.001, 9.549, 8.676], [0.225, 5.644, 5.626], [2.143, 3.384, 5.89], [7.676, 8.526, 6.057], [5.615, 3.677, 7.672], [6.231, 4.824, 5.426], [2.024, 1.841, 5.387], [5.103, 6.573, 9.421], [2.451, 8.918, 16.567], [0.423, 7.21, 5.17], [0.58, 5.734, 7.22], [1.295, 9.807, 5.455], [1.266, 4.502, 5.061], [0.193, 8.676, 5.895], [6.531, 6.017, 10.1], [3.766, 3.241, 12.872], [9.906, 3.867, 10.63], [6.22, 5.865, 11.675], [8.792, 1.551, 9.222], [3.331, 1.675, 12.655], [2.644, 0.441, 11.718], [9.389, 7.168, 23.822], [3.246, 9.651, 19.936], [7.64, 9.921, 25.596], [5.892, 8.632, 25.216], [5.796, 9.8, 20.657], [2.394, 4.648, 23.632], [8.295, 8.591, 20.381], [4.143, 2.238, 25.655], [7.076, 2.706, 17.277], [10.575, 9.163, 18.201], [6.243, 1.504, 19.407], [9.396, 3.389, 25.22], [0.641, 0.804, 24.122], [5.897, 4.64, 23.636], [0.645, 2.238, 25.649], [0.782, 6.302, 15.331], [1.664, 9.957, 12.521], [1.204, 0.936, 17.987], [9.39, 8.633, 25.214], [9.5, 7.558, 21.648], [4.137, 9.922, 25.59], [7.641, 7.48, 25.643], [3.898, 1.479, 21.961], [4.058, 6.53, 22.023], [2.611, 4.805, 20.672], [0.741, 4.804, 18.306], [7.641, 6.049, 24.116], [7.613, 10.475, 20.165], [9.609, 0.644, 20.254], [1.106, 1.599, 15.357], [5.886, 5.908, 21.529], [0.438, 6.036, 21.957], [2.333, 2.876, 21.647], [4.138, 7.482, 25.642], [4.141, 4.677, 25.588], [6.376, 0.606, 17.309], [2.19, 6.799, 21.285], [0.637, 9.923, 25.587], [4.14, 6.051, 24.116], [7.728, 7.161, 18.829], [8.524, 3.154, 20.253], [7.645, 2.236, 25.657], [4.142, 0.804, 24.128], [0.643, 4.679, 25.584], [2.824, 4.314, 18.692], [5.895, 9.891, 23.638], [2.392, 7.17, 23.818], [5.896, 3.386, 25.223], [2.394, 1.918, 23.834], [7.762, 0.98, 21.955], [5.891, 7.164, 23.826], [2.92, 7.845, 14.126], [2.389, 9.894, 23.632], [9.394, 4.643, 23.633], [2.394, 3.39, 25.218], [5.894, 1.915, 23.841], [4.506, 0.669, 20.25], [0.4, 3.489, 21.045], [9.392, 1.919, 23.836], [7.643, 0.801, 24.129], [2.219, 7.313, 19.392], [4.868, 3.939, 18.386], [5.814, 4.119, 20.886], [2.39, 8.634, 25.212], [0.906, 1.255, 21.982], [6.718, 3.514, 19.27], [0.64, 6.053, 24.11], [7.646, 4.677, 25.591], [9.385, 9.894, 23.636], [9.492, 2.04, 21.624], [9.867, 4.676, 19.753], [0.642, 7.483, 25.638], [4.451, 8.074, 18.373], [5.86, 1.038, 13.975], [2.023, 6.228, 11.89], [9.537, 2.942, 16.46], [4.834, 8.207, 15.967], [8.827, 7.281, 17.147], [5.006, 4.723, 16.282], [0.517, 8.061, 13.537], [7.809, 6.296, 21.977], [2.856, 2.35, 19.757], [8.337, 6.82, 14.007], [6.641, 8.888, 18.03], [6.186, 6.443, 17.265], [8.228, 0.421, 18.097], [2.709, 3.452, 16.794], [10.134, 9.098, 15.219], [2.96, 1.175, 16.583], [6.33, 0.366, 11.919], [7.973, 5.09, 18.864], [7.875, 6.944, 9.891], [6.971, 10.217, 15.562], [3.41, 5.95, 17.518], [7.19, 7.775, 15.644], [9.996, 0.391, 16.657], [7.461, 4.65, 15.665], [0.826, 3.918, 15.208], [7.73, 4.852, 13.367], [0.698, 7.231, 17.395], [9.695, 6.678, 19.764], [2.984, 4.048, 14.042], [5.105, 1.882, 15.973], [5.585, 6.019, 14.401], [1.106, 10.186, 19.981], [5.87, 6.908, 19.83], [4.269, 6.598, 12.73], [0.774, 8.477, 21.479]]}, "run_times": ["melt and quench of 2 cells with the learned potential PET-MAD, 64 runs (180 atoms): 2,198 to 5,347 s each on 4 vCPUs (AMD EPYC, Intel Xeon).", "r²SCAN relaxation, 127 runs (180 atoms): 214 to 1,680 s each on 16 vCPUs (AMD EPYC, Intel Xeon).", "HSE06 single point, 4 runs (180 atoms): 546 to 1,137 s each on 16 vCPUs (AMD EPYC, Intel Xeon)."]}